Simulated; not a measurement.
{"material": "Fd-3m MgAl₂O₄(100) on Fm-3m VN(100)", "what": "A dielectric film's permittivity, and the inverse capacitance of its ideal interface, calculated in r²SCAN+rVV10", "check_against_measurements": "The interface capacitance from this method failed its check against measurements, so it is only an ideal, abrupt interface's and shouldn't be taken for a real device's. On six measured capacitors it did worse than guessing, being about 60 m²/F too low for two of amorphous Al₂O₃, for which sapphire stood in, and from 7 too low to 9 too high for the others. The permittivities were far better than guessing, but also missed the bars that were set beforehand: the static one through a few crystals with soft modes, and the electronic one narrowly.", "cell": {"method": "Both lattices are from r²SCAN+rVV10 in VASP, and the electrode is strained to fit the film. This is the pair's smallest fit, whose faces needn't be those that would grow. The learned potential PET-MAD, with D3's dispersion, relaxed 32 placings and chose the endings and how the two lie. r²SCAN+rVV10 in our DFT code then relaxed the stack to 0.01 eV/Å, within any symmetry that it nearly had, and with the electrode's last 3 Å held where that potential left it. The DFT runs have no spin. It wasn't searched for unstable modes, and nothing tests whether the two would react.", "film": {"bulk_lattice_lengths_A": [8.062, 8.062, 8.062], "atoms": 77, "thickness_between_outer_atoms_A": 22.7, "plane_at_the_interface_before_relaxing": "2 O and 1 Al"}, "electrode": {"bulk_lattice_lengths_A": [4.099, 4.099, 4.099], "atoms": 40, "thickness_between_outer_atoms_A": 8.7, "plane_at_the_interface_before_relaxing": "4 V and 4 N", "strain_in_the_plane": "−1.7% and −1.7%"}, "shortest_distance_across": "1.89 Å, from the electrode's V to the film's O"}, "definitions": "The permittivity is along the film's normal. For a film of thickness t, 1/C per area is t/(ε ε₀) plus this one interface's inverse capacitance, and a capacitor's other interface adds its own. t counts from where the film would begin if all its atoms had the density of its middle, and each Å by which that plane is moved into the film adds 11.29/ε m²/F. A negative value only means that the film acts thinner than t. The added oxide thickness is the same quantity in Å of SiO₂. The electrode's imperfect screening is included. A small part of that, the Fermi level's rise within its bands, was worked out from its levels outside the program. Here t counts from 1.64 Å above the electrode's highest atom. Our DFT code's own output counts t from the input's dielectric_boundary, midway between the two sides, and lacks that small part, so it prints another value.", "with_relaxed_ions": {"method": "r²SCAN+rVV10, on 5×5 k-points with 0.15 eV of Gaussian smearing. A charged sheet over the film draws in 3×10¹² electrons per cm², and the values come from a straight line through the potential's change in the film. The ions relax in its field, at 0 K, with the film free along its normal and in shear but clamped in its plane. Constant forces cancel those that the first relaxation left.", "program": "Our DFT code (PAW, 500 eV)", "known_error": "The permittivity was a median of 4% from measurements at room temperature, on 39 crystals, but four of the five measured above 30 came out 18 to 110% too high. The inverse capacitance failed its check, and in trials on about 40 stacks a thicker film, a tighter relaxation or an electrode's finer k-mesh moved it by up to 0.8 m²/F, but for one that then fell into another structure.", "warnings": ["Some of these results are doubtful; see the notes after them."], "errors_from_the_lines_bend_and_any_leak_alone": {"permittivity": 0.1, "inverse_capacitance_m2_per_F": 0.3}, "static_permittivity": 7.97, "inverse_interface_capacitance_m2_per_F": 0.3, "added_oxide_thickness_A": 0.1, "notes_on_the_results": {"warnings": ["The gate stack's results may be inaccurate because the permittivity varies by 1.5% near the middle of the film. Use a thicker film of one material."]}}, "with_frozen_ions": {"method": "r²SCAN+rVV10, on 5×5 k-points with 0.15 eV of Gaussian smearing. A charged sheet over the film draws in 3×10¹² electrons per cm², and the values come from a straight line through the potential's change in the film. The ions are frozen.", "program": "Our DFT code (PAW, 500 eV)", "known_error": "The permittivity was 5% too high on average, against 36 measured crystals. This inverse capacitance wasn't compared with measurements. A k-mesh twice as fine moved it by up to 0.3 m²/F on ten electrodes. VASP repeated it within 0.5 on five of the six stacks that had a value in both codes.", "errors_from_the_lines_bend_and_any_leak_alone": {"permittivity": 0.005, "inverse_capacitance_m2_per_F": 0.08}, "electronic_permittivity": 2.94, "inverse_interface_capacitance_m2_per_F": 0.8, "added_oxide_thickness_A": 0.3}, "bulk_crystal": {"method": "The dielectric response of the film's bulk crystal in r²SCAN+rVV10, along the film's normal, at 0 K and in a fixed cell", "program": "our DFT code", "known_error": "Against measurements, the electronic value was 5% too high on average (41 crystals). The static one was a median of 5% off (43), but up to 60% too high where a mode is soft, and over three times too high in rutile.", "pressure_at_this_lattice_GPa": 0.7, "static_permittivity": 7.88, "electronic_permittivity": 2.94}, "structure": {"about": "As relaxed above. The first 77 atoms are the film's.", "cell_in_the_plane_A": [[5.7, 0.0], [0.0, 5.7]], "symbols": "O Al O Mg O O Al Al O O Mg O O Al Al O O Mg O O Al Al O O Mg O O Al Al O O Mg O O Al Al O O Mg O O Al Al O O Mg O O Al Al O O Mg O O Al Al O O Mg O O Al Al O O Mg O O Al Al O O Mg O Al O V N V N V N V N V N V N V N V N V N V N V N V N V N V N V N V N V N V N V N V N", "positions_A": "4.19 0.41 38.92; 2.87 1.17 38.30; 1.30 1.79 38.36; 5.66 0.29 37.77; 2.83 4.01 36.68; 3.00 1.56 36.55; 1.39 2.80 36.64; 4.26 2.94 36.31; 5.62 1.62 36.30; 5.69 4.17 36.55; 2.92 5.59 35.52; 4.47 2.96 34.50; 1.30 2.90 34.63; 0.08 4.34 34.49; 5.75 1.47 34.46; 1.34 5.74 34.39; 4.48 5.73 34.36; 2.84 2.88 33.46; 0.06 1.31 32.57; 0.08 4.47 32.56; 4.33 0.03 32.46; 1.49 0.04 32.45; 2.90 4.46 32.34; 2.90 1.30 32.34; 0.05 2.89 31.45; 1.63 0.04 30.54; 4.18 0.03 30.55; 2.91 1.46 30.43; 2.90 4.31 30.43; 4.18 2.89 30.32; 1.63 2.89 30.33; 5.76 0.04 29.42; 2.90 4.16 28.52; 2.90 1.61 28.52; 1.48 2.89 28.41; 4.33 2.89 28.41; 0.05 1.61 28.30; 5.75 4.16 28.30; 2.90 0.04 27.40; 4.48 2.89 26.50; 1.33 2.89 26.50; 0.05 4.31 26.39; 0.05 1.46 26.39; 1.33 0.04 26.28; 4.48 0.04 26.28; 2.90 2.89 25.38; 5.75 1.31 24.48; 5.75 4.46 24.48; 4.33 0.04 24.37; 1.48 0.04 24.37; 2.90 4.47 24.27; 2.90 1.31 24.26; 5.76 2.88 23.36; 1.63 0.04 22.46; 4.17 0.04 22.46; 2.90 1.47 22.35; 2.90 4.32 22.35; 4.17 2.90 22.24; 1.64 2.90 22.24; 5.75 5.69 21.35; 2.91 4.17 20.42; 2.91 1.62 20.44; 1.49 2.90 20.33; 4.32 2.90 20.34; 0.06 1.61 20.31; 0.06 4.13 20.20; 2.96 0.05 19.28; 4.48 2.82 18.38; 1.31 2.80 18.41; 5.70 4.27 18.22; 5.75 1.38 18.50; 1.34 5.70 18.16; 4.58 5.73 18.28; 2.90 2.83 17.21; 0.29 4.31 16.36; 1.76 5.41 16.36; 2.61 1.25 16.22; 2.88 1.31 6.27; 4.31 5.58 6.00; 4.31 5.58 8.07; 2.88 1.30 8.21; 2.86 1.18 10.43; 4.33 5.57 10.24; 4.18 5.57 12.34; 2.86 1.40 12.38; 2.99 1.38 14.38; 4.31 5.58 14.43; 0.03 1.31 6.27; 1.46 5.58 6.00; 1.46 5.58 8.07; 0.03 1.30 8.21; 0.09 1.41 10.37; 1.39 5.59 10.19; 1.54 5.57 12.25; 5.71 1.25 12.34; 5.61 1.36 14.21; 1.47 5.58 14.35; 2.88 4.16 6.27; 4.31 2.73 6.00; 4.31 2.72 8.07; 2.88 4.15 8.21; 2.82 4.23 10.35; 4.31 2.73 10.29; 4.35 2.77 12.52; 2.87 4.07 12.30; 2.96 4.18 14.31; 4.28 2.76 14.66; 0.03 4.16 6.27; 1.46 2.73 6.00; 1.46 2.72 8.07; 0.03 4.15 8.21; 0.11 4.08 10.42; 1.54 2.71 10.14; 1.32 2.77 12.19; 5.71 4.24 12.42; 5.69 4.01 14.50; 1.42 2.74 14.29"}, "run_times": ["structure search with the learned potential PET-MAD and D3 (117 atoms): 239 s on 16 vCPUs (AMD EPYC).", "r²SCAN+rVV10 relaxation of the stack in our DFT code (117 atoms): 495 s on 16 vCPUs (AMD EPYC).", "r²SCAN+rVV10 gating of the stack with frozen ions in our DFT code (117 atoms): 968 s on 16 vCPUs (Intel Xeon).", "r²SCAN+rVV10 gating of the stack with relaxed ions in our DFT code (117 atoms): 1,357 s on 32 vCPUs (AMD EPYC).", "r²SCAN+rVV10 dielectric response of the bulk crystal in our DFT code (14 atoms): 46 s on 16 vCPUs (AMD EPYC)."]}